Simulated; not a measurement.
{"formula": "Cu8SiSe6", "space_group": "Pmn2_1", "property": "band gap", "method": {"name": "HSE06, without phonons or spin–orbit coupling, but for the values that name the coupling", "program": "dft", "known_error": "In our tests on 80 compounds of Cu or Ag, HSE06 missed the measured gap by 0.35 eV on average, and was usually too narrow."}, "structure": {"cell": {"a": 7.23, "b": 7.201, "c": 10.213}, "sites": [["Cu", "2a", 0, 0.0866, 0], ["Cu", "2a", 0, 0.2516, 0.442], ["Cu", "4b", 0.2176, 0.601, 0.8134], ["Cu", "4b", 0.1886, 0.6492, 0.1274], ["Cu", "4b", 0.1868, 0.0032, 0.2069], ["Si", "2a", 0, 0.7547, 0.4762], ["Se", "2a", 0, 0.2838, 0.207], ["Se", "2a", 0, 0.5035, 0.6096], ["Se", "2a", 0, 0.7589, 0.9555], ["Se", "2a", 0, 1.0077, 0.6029], ["Se", "4b", 0.2396, 0.2519, 0.8557]], "relaxed_in": "r²SCAN", "starting_structure": "a measured one from the Crystallography Open Database"}, "values": {"band_gap_eV": 1.29, "gap_type": "direct", "valence_top_at": "Γ", "conduction_bottom_at": "Γ", "least_direct_gap_eV": 1.29, "band_gap_with_spin_orbit_eV": 1.28}, "measured": ["Measured on Cu8SiSe6 (phase matching PDF 00-039-1200, Pmn21): band gap 1.33 eV (film, photoluminescence)."], "ground_state": {"method": "r²SCAN", "program": "dft", "energy_above_hull_meV_per_atom": 74, "band_gap_eV": 0.59, "magnetic_order": "none"}, "notes_on_the_results": {"notes": ["The gap with spin–orbit coupling is HSE06's, less the 0.01 eV that the coupling takes from the gap in r²SCAN on this structure."]}, "run_times": {"this_property": ["HSE06 single point with band energies (30 atoms, 36 k-points, bands at 6 k-points): 3.0 min on 32 vCPUs (AMD EPYC).", "r²SCAN+SOC single point with band energies (30 atoms, 36 k-points, with a search for the band edges over many further k-points): 4.4 min on 16 vCPUs (AMD EPYC).", "Together these used 2.8 vCPU-hours.", "Of these, the runs added for a study of the band edges with spin–orbit coupling (methods run: r²SCAN+SOC) used 70 vCPU-minutes.", "A calculation may also rest on runs that weren't added for it."]}}